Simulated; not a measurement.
{"formula": "Sc12Pt6Bi", "space_group": "Im-3", "property": "electric field gradients and quadrupole couplings", "method": {"name": "r²SCAN", "program": "dft", "known_error": "These runs use's own PAW data, which differ from the ground state's."}, "notes": ["The gradients are for atoms at rest. Vzz is the tensor's principal value of largest size. A coupling is the size of eQVzz/h, for the isotope's tabulated quadrupole moment Q (Stone, IAEA, INDC(NDS)-0833, 2021).", "Spin–orbit coupling is left out, which can move the gradients at and beside Pt and Bi. In our tests it moved some heavy elements' by next to nothing, and Bi's in Bi₂Se₃ by over half.", "We haven't compared a gradient at Pt with measurement, so the known error doesn't cover it."], "caution": "Some of these results are doubtful; see the notes after them.", "structure": {"cell": {"a": 9.347}, "sites": [["Sc", "24g", 0, 0.1836, 0.2961], ["Pt", "12e", 0.144, 0, 0.5], ["Bi", "2a", 0, 0, 0]], "relaxed_in": "r²SCAN", "starting_structure": "a guess, made by putting other elements into a known structure and scaling its cell"}, "values": {"sites": {"Sc": {"Vzz_1e21_V_per_m2": -1.64, "asymmetry": 0.02, "isotope": "45Sc", "quadrupole_coupling_size_MHz": 8.71, "highest_NQR_line_MHz": 1.87}, "Pt": {"Vzz_1e21_V_per_m2": -43.4, "asymmetry": 0.9, "Vzz_axis": "along ⟨100⟩"}, "Bi": {"Vzz_1e21_V_per_m2": 0.0}}}, "ground_state": {"method": "r²SCAN", "program": "dft", "energy_above_hull_meV_per_atom": 142, "magnetic_order": "none"}, "notes_on_the_results": {"notes": ["By Löwdin's projections in the DFT code, Pt's d orbitals hold 9.00 electrons, and dxy + dx²−y² − (dxz + dyz)/2 − dz² is −0.04, with z along the axis of Vzz. These counts move charge from anions to cations, so they compare only between sites with like neighbours, and to about 0.03 electron. A positive imbalance makes Vzz more positive, but uneven p orbitals, which aren't counted, often outweigh it.", "The gradient at Pt is what is left of large parts that cancel.", "At Sc, a coarser mesh of k-points may change the gradient by up to a quarter, or by 0.04 × 10²¹ V/m² where it is small.", "Where the asymmetry is near 1, Vzz's sign and axis say little."]}, "run_times": {"this_property": ["r²SCAN single point with electric field gradients (19 atoms, 8×8×8 k-mesh): 34 s on 4 vCPUs (AMD EPYC).", "r²SCAN single point with electric field gradients on a coarser k-mesh as a check (19 atoms, 6×6×6 k-mesh): 70 s on 4 vCPUs (Intel Xeon).", "r²SCAN single point (19 atoms, 6×6×6 k-mesh): 53 s on 4 vCPUs (Intel Xeon).", "Together these used 10 vCPU-minutes."]}}